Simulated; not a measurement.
{"formula": "BaPdIrO6", "space_group": "P312", "property": "dielectric response", "method": {"name": "r²SCAN finite displacements for the vibrations and the Born charges, by forces and Berry phases, and HSE06 perturbation theory for the electronic permittivity, at 0 K, in its magnetic order", "program": "dft", "known_error": "In our tests of this method on magnetic insulators in which HSE06 gave a value, most of them with a U, the electronic permittivity was typically 5% from the measured one (12 crystals, whose mean errors reached 10%), and the static one typically 7% (15, many measured at room temperature, whose mean errors reached 21%), but no tested crystal had a moment on a 4d or 5d metal."}, "notes": ["Perturbation theory here doesn't take r²SCAN with spin, so the electronic permittivity is HSE06's, on the same structure.", "The indices and the reflectance, at normal incidence, hold well below the gap and above the vibrations, and the polarisability is by Clausius and Mossotti's relation. A single permittivity is a mean over directions, and the single index and the reflectance follow from the mean electronic permittivity. The principal indices are listed lowest first, and the birefringence is their spread.", "Tensors have x along a and y in the plane of a and b, and a Born tensor is that of the atom at its site's listed position, with a row for each direction of the field.", "The listed frequencies are harmonic, at Γ and transverse, with each degenerate set given once. Stability away from Γ wasn't calculated.", "The static permittivity is for a cell that keeps its shape, so it leaves out any part from a piezoelectric strain.", "The values leave out spin–orbit coupling.", "The remaining notes are on the crystal's structure and ground state.", "The magnetic orders were compared without spin–orbit coupling, which is strong on Ir, and can change which is lowest.", "r²SCAN can choose the wrong magnetic order, or give one to a crystal that really has none."], "caution": "Some of these results are doubtful; see the notes after them.", "values": {"static_permittivity": 13.9, "electronic_permittivity": 6.49, "ionic_permittivity": 7.46, "refractive_index": 2.55, "principal_refractive_indices": [1.939, 2.802, 2.802], "birefringence": 0.862, "reflectance_below_the_gap": 0.19, "electronic_polarisability_Å3_per_formula_unit": 21.1, "static_permittivity_tensor": [[15.5, 0, 0], [0, 15.5, 0], [0, 0, 10.8]], "electronic_permittivity_tensor": [[7.85, 0, 0], [0, 7.85, 0], [0, 0, 3.76]], "born_charges_e": [{"site": "Ba", "mean": 3.18, "tensor": [[2.56, 0, 0], [0, 2.56, 0], [0, 0, 4.41]]}, {"site": "Pd", "mean": 3.64, "tensor": [[4.94, 0, 0], [0, 4.94, 0], [0, 0, 1.04]]}, {"site": "Ir", "mean": 5.53, "tensor": [[6.79, 0, 0], [0, 6.79, 0], [0, 0, 2.99]]}, {"site": "O", "mean": -2.06, "tensor": [[-1.21, 0.65, 0.62], [-0.47, -3.56, 0.88], [0.61, 0.25, -1.41]]}], "infrared_active_frequencies_cm-1": [88, 104, 178, 223, 228, 283, 304, 497, 512, 529, 563, 574, 603], "permittivity_that_each_adds": [1.9, 1.94, 0.01, 0.01, 0.08, 0.05, 0.08, 2.49, 0.0, 0.08, 0.03, 0.32, 0.46], "other_optical_frequencies_cm-1": [316, 568, 693], "highest_polar_longitudinal_frequency_cm-1": 671}, "structure": {"cell": {"a": 5.228, "c": 5.766}, "sites": [["Ba", "1a", 0, 0, 0], ["Pd", "1d", "1/3", "2/3", 0.5], ["Ir", "1f", "2/3", "1/3", 0.5], ["O", "6l", 0.3784, 0.0094, 0.6859]], "relaxed_in": "r²SCAN", "starting_structure": "a calculated one from the Alexandria database"}, "ground_state": {"method": "r²SCAN", "program": "dft", "energy_above_hull_meV_per_atom": 11, "magnetic_order": "antiferromagnetic"}, "notes_on_the_results": {"notes": ["Of the 7.46 that the ions add to the mean permittivity, 2.49 comes from the vibration at 497 cm⁻¹ (kinetic energy 82% O and 15% Pd), 1.94 from that at 104 cm⁻¹ (63% Ba and 25% O) and 1.90 from that at 88 cm⁻¹ (74% Ba and 13% Ir). The polar vibrations' mean frequency, weighted by what each adds and taken over inverse squares, is 130 cm⁻¹.", "The lowest optical vibration's kinetic energy is 74% Ba and 13% Ir, and the highest one's 100% O.", "Where the gap without exact exchange is narrow or closed, as it is here, HSE06's electronic permittivity can be far off.", "For comparison, the crystal was relaxed again and calculated wholly in PBEsol, with a U of 2.5 eV on Ir. Its volume there is 1.7% smaller. Its gap on the k-mesh is then 0.39 eV. That gives a mean electronic permittivity of 9.62 and a static one of 16.5, with the lowest vibration at 88 cm⁻¹. That relaxation, and any run in PBEsol with phonons or Berry phases, count in this record's times, but not in its values.", "The remaining notes are on the crystal's structure and ground state.", "Without a U, the gap in r²SCAN of a compound with moments on an open d shell can be several times too narrow."]}, "run_times": {"this_property": ["r²SCAN finite-difference Γ-point phonons with their ground state (18 atoms, 196 k-points, spin-polarised): 5.6 min on 16 vCPUs (Intel Xeon).", "r²SCAN single point with Berry-phase polarisation, 10 runs (18 atoms, 196 k-points, spin-polarised): 13 s to 2.2 min each on 16 vCPUs (Intel Xeon), summing to 13 min.", "HSE06 single point (18 atoms, 48 k-points, spin-polarised): 61 s on 16 vCPUs (Intel Xeon).", "HSE06 DFPT permittivity and Born charges with their ground state (18 atoms, 48 k-points, further k-points of its own for the field's response, spin-polarised): 5.4 min on 32 vCPUs (Intel Xeon).", "PBEsol+U single point, 14 runs (18 atoms, spin-polarised): from 10 s (32 k-points, light settings) to 31 s (196 k-points) on 4 vCPUs (AMD EPYC), summing to 4.4 min.", "PBEsol+U search for the lowest filling of the orbitals, 2 runs (18 atoms, 12 k-points, spin-polarised, light settings): 7 to 8 s each on 4 vCPUs (AMD EPYC).", "PBEsol+U relaxation (18 atoms, 75 k-points, spin-polarised, 5 steps): 15 s on 16 vCPUs (AMD EPYC).", "PBEsol+U single point with band energies, 2 runs (18 atoms, 196 k-points, spin-polarised): 20 s (bands at 40 k-points) and 23 s (bands at 70 k-points) on 16 vCPUs (AMD EPYC).", "PBEsol+U DFPT Γ-point phonons, permittivity and Born charges with their ground state (18 atoms, 196 k-points, further k-points of its own for the field's response, spin-polarised): 3.2 min on 16 vCPUs (Intel Xeon).", "Together these used 9.6 vCPU-hours."]}}